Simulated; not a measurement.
{"material": "amorphous SiO₂/largely crystalline HfO₂ with an oxide layer of 50% Gd and 50% Sm", "family": "dipole layers between amorphous silica and largely crystalline hafnia", "design": {"dopant": "Sm", "codopant": "Gd", "share": 50}, "added_cations_1e14_per_cm2": {"Gd": 3.63, "Sm": 3.63}, "method": "Learned potentials made this structure. NEP89 quenched the two films, and PET-MAD relaxed them, and then, with every mass set to 25 u, melted the middle of the stack at 5000 K, held it at 3200 K for 4.5 ps, cooled it to 1400 K in 9 ps and then to 100 K, and relaxed it. r²SCAN in VASP at 420 eV (PAW, Γ point, dipole correction) then relaxed it for up to 12 steps, towards 0.12 eV/Å. Atoms tagged 0 stayed where the potentials put them, and those tagged 2 moved as one body. A threshold shift is the vacuum step of a blank, which is the same stack with a layer of HfO₂, less this stack's. The learned potential is poor for open 4f shells, so it melted Y in place of Gd, and only the DFT relaxation tells the two apart. There Gd is trivalent, with its 4f electrons held in the core, so their levels are left out of the gap. The learned potential is poor for open 4f shells, so it melted Y in place of Sm, and only the DFT relaxation tells the two apart. There Sm is trivalent, with its 4f electrons held in the core, so their levels are left out of the gap. Our DFT code has no PAW file of Eu, Gd or Yb with 4f in the core, so VASP calculated these cells. The undoped ones are our DFT code's.", "check_against_measurements": "This method missed its check: for six elements, differences between mean shifts were 0.32 V off, where 0.25 was allowed and predicting no change gives 0.44. That supports a large change's direction, and not its size. The other quantities are unchecked. Measured with Gd alone, in other stacks: about −0.35 V from a cap of unknown dose, though +0.11 V without the gate's silicon overlayer (Caraveo-Frescas et al., Applied Physics Letters, 2012). No measured shift was compared for Sm.", "limits": "There is no silicon channel, gate metal or fixed charge, and the layer was put at the interface by hand. The potentials have no explicit long-range electrostatics. PET-MAD's energies favour large dipoles more than r²SCAN's do, so it probably exaggerates differences between layers. The slab's free faces can set its gap. The melt's height is fixed by an assumed volume for each oxide, which the added thickness mostly repeats.", "note": "This is one small glass. Its step scatters from glass to glass by 0.6 to 1.2 V, depending on the layer, so only the mean of many is a prediction. A state's shares are of its weight inside VASP's PAW spheres, and another division would give other shares.", "caution": "Some of these results are doubtful; see the notes after them.", "zero_of_the_shifts": "The blank only adds HfO₂ to HfO₂, which should shift nothing, yet its vacuum step lies 0.26 ± 0.05 V from that of the stack with no layer, for an unknown cause. So the zero of these shifts is unsure by about that much, and those from the blank were mostly more negative than the measured ones.", "threshold_shift_of_all_cells_V": {"mean": -0.564, "standard_error": 0.083, "cells": 127, "mean_from_the_stack_with_no_layer": -0.296}, "r2SCAN": {"vacuum_step_hafnia_less_silica_eV": -1.851, "slab_gap_eV": 4.171, "highest_filled_state_shares": {"O": 0.9, "Si": 0.0, "Hf": 0.01, "Gd": 0.05, "Sm": 0.03}, "lowest_empty_state_shares": {"O": 0.15, "Si": 0.0, "Hf": 0.8, "Gd": 0.03, "Sm": 0.01}, "threshold_shift_V": 0.749, "largest_force_left_eV_per_angstrom": 0.187, "dopants": {"Gd": {"effective_coordination_number": 5.07, "oxygen_bond_angstrom": 2.26, "share_of_its_oxygens_on_Si": 0.38, "share_of_its_oxygens_on_Hf": 0.44}, "Sm": {"effective_coordination_number": 4.79, "oxygen_bond_angstrom": 2.288, "share_of_its_oxygens_on_Si": 0.28, "share_of_its_oxygens_on_Hf": 0.56}}, "Si_O_Si_bridges": 44, "oxygens_on_one_Si": 8, "O_O_bonds": 0}, "structure_from_the_learned_potentials": {"cell_angstrom": [10.5, 10.5, 29.0], "elements": "O Si O Si O O Si Si O Si O Si O O O O Si O O O O Si Si O O O Si O O O O O Si O O O O Si O O O O Si O O Si Si Si O O O Si O O Si O O O O O O Si Si O O O O O Si Si Si Si O O O O O Hf O Hf O Hf O O O O Hf O O O Hf O O O Hf Hf O O O O O Hf O O O Hf O O O O O Hf Hf Hf Hf Hf Hf O O Hf O O O O Hf Hf O Hf O O Hf O Hf O O O O Hf Hf Hf O O O O O O Gd O O Gd O O O O O Sm Gd O Sm O Sm O Gd Sm", "tags": "11000111100000111010100001100110101010001001010000001100100111111111110012121112111122121221121111122122122212211212212221221212222211112212121111111111111111111111", "positions_angstrom": [[1.97, 10.22, 12.952], [6.859, 2.183, 11.031], [5.775, 4.204, 5.376], [0.482, 7.724, 6.019], [7.397, 4.171, 7.386], [2.886, 3.754, 9.797], [5.523, 10.25, 10.641], [4.485, 7.702, 11.688], [6.703, 3.4, 12.059], [7.151, 4.893, 5.939], [1.87, 5.605, 8.255], [2.647, 4.184, 8.265], [4.549, 8.046, 6.277], [10.038, 4.964, 7.251], [6.896, 2.61, 9.469], [7.504, 5.279, 10.025], [6.465, 6.479, 9.651], [0.224, 9.252, 5.475], [7.54, 7.712, 9.595], [6.677, 8.81, 7.39], [5.628, 1.185, 11.338], [1.114, 0.074, 5.928], [10.056, 5.0, 5.62], [2.691, 8.866, 8.18], [0.391, 0.531, 7.296], [1.612, 4.131, 12.139], [2.834, 3.432, 11.394], [0.072, 7.45, 7.595], [1.223, 1.496, 5.146], [10.119, 5.883, 9.71], [0.275, 1.459, 11.889], [8.544, 4.627, 5.115], [2.893, 9.308, 9.718], [0.797, 4.043, 5.139], [2.798, 1.807, 11.518], [3.434, 2.932, 5.43], [6.832, 10.164, 9.683], [5.918, 7.465, 6.908], [4.088, 4.281, 7.53], [10.306, 6.548, 5.137], [3.93, 7.352, 13.186], [8.363, 1.619, 7.481], [0.286, 5.98, 8.275], [9.447, 3.638, 10.878], [2.669, 10.062, 5.981], [9.376, 6.522, 13.544], [9.507, 0.617, 8.103], [7.537, 9.067, 8.736], [5.611, 6.534, 8.2], [2.092, 7.518, 5.967], [8.942, 9.605, 8.208], [4.738, 3.371, 6.333], [8.226, 1.421, 11.442], [9.924, 1.371, 9.467], [7.131, 2.637, 7.87], [1.788, 3.089, 7.393], [9.112, 6.11, 12.004], [5.706, 2.26, 7.104], [6.842, 6.506, 5.971], [0.213, 7.417, 13.91], [4.24, 10.2, 9.679], [9.627, 2.011, 10.907], [5.472, 3.612, 13.105], [5.386, 6.614, 10.868], [4.167, 3.926, 12.182], [3.171, 8.065, 10.757], [5.409, 9.069, 11.76], [1.687, 10.198, 10.335], [1.687, 0.656, 11.687], [9.011, 5.197, 10.67], [1.808, 2.898, 5.755], [3.081, 8.616, 6.615], [7.372, 0.208, 18.606], [2.002, 9.048, 23.881], [8.837, 2.74, 19.542], [5.502, 9.046, 23.877], [5.395, 0.274, 20.164], [0.22, 6.88, 19.758], [0.581, 5.544, 18.19], [3.753, 2.649, 23.443], [3.661, 5.445, 18.272], [3.662, 1.498, 19.741], [0.155, 8.201, 18.129], [3.549, 2.784, 18.04], [3.755, 4.118, 22.052], [7.254, 4.117, 22.061], [5.359, 4.164, 18.439], [2.011, 6.605, 23.825], [1.981, 5.508, 20.266], [0.252, 4.121, 22.064], [7.251, 2.644, 23.448], [7.315, 8.26, 18.014], [5.298, 2.871, 20.105], [9.001, 6.604, 23.832], [3.768, 6.741, 19.818], [0.209, 1.619, 19.766], [2.241, 8.006, 19.444], [8.104, 7.205, 14.262], [5.504, 5.555, 20.218], [2.006, 3.797, 23.873], [7.256, 1.392, 21.861], [5.673, 9.679, 18.362], [3.76, 6.647, 21.867], [0.244, 1.395, 21.866], [1.982, 2.783, 20.12], [5.505, 5.236, 22.349], [0.25, 9.367, 22.067], [7.255, 6.645, 21.87], [7.161, 5.134, 18.37], [3.751, 9.366, 22.06], [9.0, 3.796, 23.881], [9.2, 4.415, 18.146], [2.044, 4.116, 18.651], [3.753, 7.898, 23.454], [1.885, 9.481, 18.1], [0.252, 7.9, 23.46], [9.002, 5.237, 22.357], [1.948, 0.243, 20.142], [5.503, 1.353, 23.813], [7.252, 7.897, 23.457], [3.751, 1.392, 21.861], [0.384, 3.004, 18.079], [7.254, 9.364, 22.063], [5.504, 6.602, 23.826], [9.011, 9.478, 18.492], [0.25, 2.649, 23.451], [8.99, 6.099, 16.921], [5.503, 10.48, 22.344], [0.254, 6.647, 21.875], [9.0, 9.048, 23.885], [2.001, 10.484, 22.35], [5.5, 3.795, 23.874], [7.243, 6.795, 19.6], [5.285, 4.196, 16.391], [5.923, 6.926, 15.968], [9.124, 5.499, 20.082], [2.0, 1.357, 23.818], [9.0, 10.484, 22.351], [7.053, 1.806, 19.751], [2.005, 5.237, 22.351], [3.7, 10.499, 18.174], [8.998, 1.354, 23.824], [9.279, 0.175, 20.227], [5.316, 7.974, 19.453], [8.936, 7.965, 19.956], [5.862, 4.97, 13.899], [7.438, 5.198, 15.577], [6.292, 2.366, 17.915], [0.797, 2.167, 15.097], [5.015, 1.901, 16.208], [8.927, 9.904, 16.445], [8.599, 3.388, 16.54], [0.315, 0.342, 18.103], [5.233, 2.413, 14.166], [9.589, 5.119, 14.373], [2.122, 8.462, 13.96], [4.318, 5.841, 15.17], [2.053, 5.558, 15.375], [7.219, 8.631, 15.709], [2.01, 8.664, 16.231], [0.427, 6.822, 16.263], [5.723, 10.165, 16.386], [0.972, 4.011, 14.137], [9.859, 1.571, 16.382]]}, "structure_after_r2SCAN": {"cell_angstrom": [10.5, 10.5, 29.0], "elements": "O Si O Si O O Si Si O Si O Si O O O O Si O O O O Si Si O O O Si O O O O O Si O O O O Si O O O O Si O O Si Si Si O O O Si O O Si O O O O O O Si Si O O O O O Si Si Si Si O O O O O Hf O Hf O Hf O O O O Hf O O O Hf O O O Hf Hf O O O O O Hf O O O Hf O O O O O Hf Hf Hf Hf Hf Hf O O Hf O O O O Hf Hf O Hf O O Hf O Hf O O O O Hf Hf Hf O O O O O O Gd O O Gd O O O O O Sm Gd O Sm O Sm O Gd Sm", "tags": "11000111100000111010100001100110101010001001010000001100100111111111110012121112111122121221121111122122122212211212212221221212222211112212121111111111111111111111", "positions_angstrom": [[2.043, 10.327, 12.955], [6.857, 2.194, 11.04], [5.775, 4.204, 5.376], [0.482, 7.724, 6.019], [7.397, 4.171, 7.386], [2.904, 3.749, 9.771], [5.533, 10.262, 10.627], [4.482, 7.698, 11.642], [6.673, 3.45, 12.016], [7.151, 4.893, 5.939], [1.87, 5.605, 8.255], [2.647, 4.184, 8.265], [4.549, 8.046, 6.277], [10.038, 4.964, 7.251], [6.908, 2.581, 9.471], [7.481, 5.248, 9.947], [6.459, 6.469, 9.631], [0.224, 9.252, 5.475], [7.531, 7.707, 9.594], [6.677, 8.81, 7.39], [5.647, 1.177, 11.362], [1.114, 0.074, 5.928], [10.056, 5.0, 5.62], [2.691, 8.866, 8.18], [0.391, 0.531, 7.296], [1.568, 4.24, 12.032], [2.813, 3.508, 11.362], [0.072, 7.45, 7.595], [1.223, 1.496, 5.146], [10.102, 5.89, 9.702], [0.286, 1.491, 11.88], [8.544, 4.627, 5.115], [2.897, 9.344, 9.7], [0.797, 4.043, 5.139], [2.805, 1.892, 11.522], [3.434, 2.932, 5.43], [6.849, 10.171, 9.687], [5.918, 7.465, 6.908], [4.088, 4.281, 7.53], [10.306, 6.548, 5.137], [3.938, 7.342, 13.127], [8.363, 1.619, 7.481], [0.286, 5.98, 8.275], [9.43, 3.626, 10.817], [2.669, 10.062, 5.981], [9.213, 6.616, 13.438], [9.507, 0.617, 8.103], [7.537, 9.067, 8.736], [5.611, 6.534, 8.2], [2.092, 7.518, 5.967], [8.942, 9.605, 8.208], [4.738, 3.371, 6.333], [8.228, 1.455, 11.506], [9.902, 1.335, 9.485], [7.131, 2.637, 7.87], [1.788, 3.089, 7.393], [8.999, 6.035, 11.961], [5.706, 2.26, 7.104], [6.842, 6.506, 5.971], [0.007, 7.587, 13.685], [4.255, 10.223, 9.66], [9.621, 2.009, 10.903], [5.43, 3.707, 13.039], [5.379, 6.604, 10.84], [4.13, 4.048, 12.13], [3.163, 8.091, 10.732], [5.408, 9.062, 11.72], [1.715, 10.258, 10.333], [1.718, 0.722, 11.677], [8.973, 5.171, 10.604], [1.808, 2.898, 5.755], [3.081, 8.616, 6.615], [7.223, 0.318, 18.43], [1.827, 9.172, 23.721], [8.658, 2.834, 19.426], [5.327, 9.17, 23.717], [5.247, 0.384, 20.027], [0.055, 6.977, 19.623], [0.409, 5.646, 18.056], [3.578, 2.772, 23.283], [3.484, 5.535, 18.135], [3.494, 1.623, 19.612], [0.018, 8.354, 18.097], [3.354, 2.907, 17.939], [3.58, 4.242, 21.892], [7.079, 4.241, 21.901], [5.167, 4.241, 18.327], [1.836, 6.729, 23.665], [1.809, 5.614, 20.125], [0.076, 4.245, 21.904], [7.076, 2.768, 23.288], [7.119, 8.394, 17.918], [5.126, 2.973, 19.987], [8.826, 6.728, 23.672], [3.605, 6.842, 19.67], [0.035, 1.728, 19.635], [2.098, 8.107, 19.334], [7.913, 7.267, 14.11], [5.324, 5.666, 20.07], [1.83, 3.921, 23.713], [7.081, 1.516, 21.701], [5.505, 9.794, 18.25], [3.585, 6.77, 21.707], [0.069, 1.519, 21.706], [1.815, 2.884, 19.997], [5.33, 5.359, 22.189], [0.074, 9.49, 21.907], [7.08, 6.768, 21.71], [6.982, 5.141, 18.285], [3.576, 9.49, 21.9], [8.825, 3.919, 23.721], [9.043, 4.498, 18.091], [1.864, 4.23, 18.546], [3.578, 8.021, 23.294], [1.725, 9.618, 18.051], [0.077, 8.024, 23.3], [8.827, 5.36, 22.197], [1.773, 0.354, 20.011], [5.328, 1.476, 23.653], [7.077, 8.02, 23.297], [3.576, 1.515, 21.701], [0.209, 3.116, 18.006], [7.079, 9.488, 21.903], [5.328, 6.726, 23.666], [8.827, 9.553, 18.385], [0.075, 2.772, 23.291], [8.738, 6.275, 16.998], [5.328, 10.604, 22.184], [0.079, 6.771, 21.715], [8.825, 9.172, 23.725], [1.825, 10.608, 22.19], [5.324, 3.918, 23.714], [7.078, 6.88, 19.419], [5.125, 4.262, 16.294], [5.758, 7.021, 15.958], [8.959, 5.597, 19.966], [1.825, 1.48, 23.658], [8.825, 10.608, 22.191], [6.877, 1.89, 19.598], [1.83, 5.361, 22.191], [3.533, 10.645, 18.073], [8.823, 1.477, 23.664], [9.091, 0.287, 20.088], [5.128, 8.075, 19.293], [8.75, 8.037, 19.814], [5.81, 5.063, 13.824], [7.282, 5.284, 15.561], [6.047, 2.411, 17.802], [0.853, 2.392, 15.104], [4.706, 1.956, 16.098], [8.866, 9.843, 16.321], [8.476, 3.519, 16.452], [0.146, 0.461, 17.998], [5.161, 2.496, 14.071], [9.502, 5.321, 14.423], [2.054, 8.453, 13.888], [4.188, 5.908, 15.098], [1.904, 5.856, 15.177], [7.013, 8.785, 15.511], [1.855, 8.858, 16.18], [0.129, 7.046, 16.136], [5.497, 10.296, 16.293], [0.896, 4.212, 14.042], [9.731, 1.651, 16.202]]}, "notes_on_the_results": {"known_limit": "Where our DFT code holds a lanthanide's 4f shell in the core, it uses pslibrary's PAW files with an added f projector. That projector was set by agreement with VASP, so a repeat in VASP isn't wholly independent. "}, "run_times": ["melt and quench of 2 cells with the learned potential PET-MAD, 64 runs (164 atoms): 3,923 to 6,856 s each on 4 vCPUs (AMD EPYC).", "r²SCAN relaxation in VASP, 127 runs (164 atoms): 1,276 to 7,498 s each on 16 vCPUs (AMD EPYC, Intel Xeon).", "HSE06 single point in VASP, 4 runs (164 atoms): 1,474 to 2,266 s each on 16 vCPUs (AMD EPYC)."]}